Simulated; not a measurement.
{"formula": "FeScF6", "space_group": "R-3", "property": "electric field gradients and quadrupole couplings", "method": {"name": "r²SCAN+U (U = 2.5 eV on Fe)", "program": "dft", "known_error": "In our tests on 74 crystals, none a known magnet or with a U, 83 quadrupole couplings lay typically 10% from the measured ones, but small ones can be far off, and in four salts with nearly degenerate d orbitals Fe's Mössbauer splittings were mostly 1.6 to 3 times too large."}, "notes": ["The gradients are for atoms at rest. Vzz is the tensor's principal value of largest size. A coupling is the size of eQVzz/h, for the isotope's tabulated quadrupole moment Q (Stone, IAEA, INDC(NDS)-0833, 2021).", "The gradients are those of the magnetic state, whose order, uneven filling of the orbitals or slight distortion can give a site a gradient or an asymmetry that the structure's symmetry forbids. Where it makes a site's atoms differ, the largest is given. An NQR line leaves out the hyperfine field of that order, which would split it.", "The remaining notes are on the crystal's structure and ground state.", "In our tests on five chlorides and bromides, the gap in r²SCAN with a U was up to 1.5 eV too narrow. We have tested no fluoride, whose gap may be several eV too narrow.", "r²SCAN+U can choose the wrong magnetic order, or give one to a crystal that really has none."], "values": {"sites": {"Fe": {"Vzz_1e21_V_per_m2": -0.24, "asymmetry": 0.0}, "Sc": {"Vzz_1e21_V_per_m2": -0.23, "asymmetry": 0.0, "Vzz_axis": "along c", "isotope": "45Sc", "quadrupole_coupling_size_MHz": 1.21, "highest_NQR_line_MHz": 0.26}, "F": {"Vzz_1e21_V_per_m2": 8.54, "asymmetry": 0.11}}}, "structure": {"cell": {"a": 5.321, "c": 13.724}, "sites": [["Fe", "3a", 0, 0, 0], ["Sc", "3b", 0, 0, 0.5], ["F", "18f", 0.0076, 0.4121, 0.7483]], "relaxed_in": "r²SCAN+U (U = 2.5 eV on Fe)", "starting_structure": "a calculated one, made by putting other elements into a structure from the Materials Project or the Crystallography Open Database and relaxing it with the learned potential PET-OMat"}, "ground_state": {"method": "r²SCAN+U", "program": "dft", "energy_above_hull_meV_per_atom": 8, "magnetic_order": "antiferromagnetic"}, "run_times": {"this_property": ["r²SCAN+U single point with electric field gradients (16 atoms, 196 k-points, spin-polarised): 10 s on 16 vCPUs (AMD EPYC)."]}}